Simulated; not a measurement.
{"formula": "CaCuN", "space_group": "P4_2/mmc", "property": "point defect", "of": {"defect": "S on N's site"}, "method": {"name": "r²SCAN supercell at one k-point, searched from several starting structures in PBEsol, relaxed in VASP, given its energies by single points in our DFT code, corrected for its size, and set against HSE06's band edges", "program": "VASP 6.6.1 for the supercells' structures, with our DFT code for their energies, our DFT code for the band edges and the permittivity, and pydefect 0.10.1 for the correction", "known_error": "Twenty donors' levels were 0.15 eV from measured ones on average, but the seven deeper than 0.1 eV were 0.4 off and the worst 1.4; formation energies were 0.5 eV off for Schottky and Frenkel pairs, nearly all in halides, and a like calculation of neutral oxygen vacancies was 0.8 eV off. All those tests but the oxygen vacancies' had VASP's energies for the supercells, and not our DFT code's. The cells weren't relaxed again in our DFT code, which would usually change the energies only slightly."}, "notes": ["Only the nearest neighbours are listed, so longer bonds may be left out."], "caution": "Some of these results are doubtful; see the notes after them.", "structure": {"cell": {"a": 3.667, "c": 6.755}, "sites": [["Ca", "2e", 0, 0, 0.25], ["Cu", "2b", 0.5, 0.5, 0], ["N", "2c", 0, 0.5, 0]], "relaxed_in": "r²SCAN", "starting_structure": "a calculated one from the Alexandria database"}, "values": {"host_band_gap_eV": 1.38, "stable_charges": [1, 0], "further_charges_may_be_stable": true, "transition_levels": [{"charges": "+1/0", "above_valence_band_eV": 1.37, "below_conduction_band_eV": 0.01, "kind": "shallow donor"}], "formation_energy_with_fermi_level_at_valence_band_top_eV": {"+1": 1.41, "0": 2.79}, "formation_energy_with_fermi_level_in_mid_gap_eV": 2.11, "growth_for_these_energies": {"favours_the_defect": "most", "chemical_potentials_from_elements_at_0_K_eV": {"S": -3.98, "N": -1.03}, "in_equilibrium_with": ["elemental Cu", "solid CaS from the Materials Project"]}}, "ground_state": {"method": "r²SCAN", "program": "our DFT code", "energy_above_hull_meV_per_atom": 0, "magnetic_order": "none"}, "notes_on_the_results": {"notes": ["Charges from +1 to −1 were calculated, in a supercell of 48 atoms whose images lie 10.0 Å apart. There, at one mean-value k-point, away from Γ, VASP relaxed ten defect structures with PBEsol, and then, with r²SCAN, the best at each charge that the defect held. A relaxation stops, often at its first step in the second functional, once it is predicted to gain under 4 meV more in the first or 8 meV in the second, and that gain is counted. One that runs out of steps may have up to 50 meV left. The size correction (after Kumagai and Oba) uses a static permittivity of 12.2 to 17.6 by axis, from our DFT code's perturbation theory with r²SCAN. That functional gives this crystal a direct gap of only 0.51 eV, so the permittivity is a rough one, from a coarse k-mesh that avoids the points of high symmetry.", "Aligned by the mean electrostatic potential, HSE06's valence-band top lies 0.73 eV below r²SCAN's, and its conduction-band bottom 0.15 eV above r²SCAN's, whose gap is 0.50 eV with the supercell's settings. Unless it is said below, a deep level stays put while those edges move, so its depth changes by that edge's shift.", "The formation energies and levels are from single points in our DFT code with r²SCAN, at the same k-point, on the structures that VASP relaxed: the perfect cell's and the defect's at a charge of +1. The elements' energies are our DFT code's too, as the chemical potentials are. The structures, the spins, the orbitals that decide which states count and the band masses are VASP's. So are r²SCAN's own gap and band edges above.", "The level (+1/0) is shallow: no deeper state of its electron was found by a search that began in PBEsol, and a hydrogen-like model with a calculated band mass of 0.25 free-electron masses binds it by roughly 0.014 eV.", "At a charge of +1, it has 2 Cu at 2.06 Å and 4 Ca at 2.65 to 2.77 Å, where N had 2 Cu at 1.83 Å and 4 Ca at 2.49 Å.", "At a charge of −1 the extra electrons spread widely from each of the search's usual starting structures that settled in PBEsol, whose conduction band lies too low. So three distorted starting structures were relaxed again at a k-point where that band lies 0.10 eV higher. None gave a settled structure with those electrons localised in the gap. A DX centre isn't ruled out.", "N₂ is taken as no richer than at 1000 K and 1 bar, and all else is at 0 K. The supercell's shape and volume were held, and the strain around this S reaches its images, so the formation energies may be too high or too low.", "The remaining notes are on the crystal's structure and ground state.", "In r²SCAN, a gap as narrow as this crystal's is often half the real one, or less."]}, "run_times": {"this_property": ["Our DFT code, r²SCAN single point (6 atoms, 100 k-points): 5 s on 4 vCPUs (Intel Xeon).", "Our DFT code, HSE06 single point with band energies (6 atoms, 216 k-points, bands at 2 k-points): 54 s on 16 vCPUs (Intel Xeon).", "Our DFT code, r²SCAN single point with band energies (6 atoms, 216 k-points, bands at 4 k-points): 5 s on 4 vCPUs (Intel Xeon).", "Our DFT code, r²SCAN DFPT permittivity and Born charges with their ground state (6 atoms, 108 k-points): 2.1 min on 4 vCPUs (Intel Xeon).", "Our DFT code, r²SCAN DFPT Γ-point phonons with their ground state (6 atoms, 108 k-points): 4.4 min on 4 vCPUs (Intel Xeon).", "pydefect, finite-size charge corrections, 8 runs: 2 to 3 s each on 4 vCPUs (AMD EPYC), summing to 21 s.", "Our DFT code, r²SCAN single point, 2 runs (48 atoms, 1 k-point): 14 s (charged cell) and 18 s on 4 vCPUs (Intel Xeon).", "Its runs, timed or not, include those on the perfect crystal, and any on an element, but not those behind its hull of competing phases."]}}